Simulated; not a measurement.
{"fragment": "RuF2", "formula": "RuF2", "face": "Ru(0001)", "about": "Part of a network of reactions for the thermal atomic layer deposition of Ru on itself. The slab was cut from the crystal at rev-vdW-DF2's lattice (a = 2.711, c = 4.276 Å), and is 6.4 Å thick, with its lowest 50% of atoms held. In rev-vdW-DF2's tests of this slab with Cl, CO and an adatom, a finer k-mesh than the energies' moved an energy of adsorption by up to 0.01 eV (0.5%), a wider cell (where the site was the same) by 0.01 eV (0.6%), and more held layers by 0.07 eV (3.3%), where the percentages are of those energies' mean size.", "method": "Plane-wave PAW DFT. rev-vdW-DF2 made the structures and vibrations, from starts that learned potentials proposed, and r²SCAN+rVV10, optB88-vdW and RPBE are single points on those structures. optB88-vdW is close kin to rev-vdW-DF2, so their agreement shows little, and RPBE has no dispersion, so it binds large fragments too weakly. A star marks what is adsorbed. Each fragment is alone in its cell on a clean face, where a film that grows is crowded and rough. Energies are electronic, with no zero-point energy unless they say so. The slab is Ru64, with its lowest 32 atoms held, in a cell of 1.02 nm² by 22.5 Å, with a dipole correction. Its k-mesh is 2×2 shifted for structures and 3×3 shifted for energies, which are extrapolated from a Gaussian smearing of 0.2 eV. Each energy had a search for lower electronic states. rev-vdW-DF2's also tested for a magnet, and the other methods have spin only where it found one. Free molecules and solids were relaxed in rev-vdW-DF2 too, in cells and meshes of their own, and each method has one cutoff for them and the slab. Atoms count as bonded within 1.22 times the sum of their covalent radii plus 0.1 Å, and hollows of different stacking aren't told apart. Wavenumbers are with the slab held still, so by the reduced mass the stretch of a bond to one of its atoms is too low, by up to about half where that atom is much the lighter.", "search": "The learned potential PET-MAD relaxed 112 starts, which were made by docking it at random sites. It then tried 64 changes to the lowest. Another learned potential relaxed 144 more starts. DFT relaxed 3 of the proposed structures.", "known_errors": ["Against 9 binding energies of H, O and small molecules on Ru, Rh and Ir, derived from measurements, the mean absolute error was 0.33 eV (29% of the mean size) in rev-vdW-DF2, 0.49 (43%) in r²SCAN+rVV10, 0.33 (29%) in optB88-vdW and 0.29 (25%) in RPBE. In rev-vdW-DF2, all of them were too strong. RPBE's error is mostly that of NH₃ and two alkanes, which it binds too weakly or not at all. In rev-vdW-DF2, 7 differences between them of over 0.2 eV (0.61 on average) were 25% off, and 100% had the right sign. So rev-vdW-DF2 missed our pass mark (0.2 eV and 25%, with differences under 50% off and 85% right in sign). Trends between faces are barely tested. No measured case had a halogen, a precursor or a large ligand, or was on Mo or a compound.", "In all 26 whole reactions that were checked against tabulated enthalpies (of metal halides, carbonyls and RuO₄), all four methods put the way from the gaseous precursor to the film too far uphill, by a mean 1.6 to 1.9 eV a molecule (47% to 57% of the mean size). Their spread doesn't show this error, and how it's shared among the steps is unknown.", "A random 75 early fragments were searched again, about three times as hard and from another seed. In rev-vdW-DF2 that found a state over 0.1 eV lower (3% of a mean formation energy) in 6 of them, by at most 0.8 eV. The larger ones among them had had about 50 to 65 starts on PET-MAD, where later ones have 112."], "first_starts_that_became_something_else_on_PET-MAD": {"RuF* + F*": 33, "Ru* + 2 F*": 2}, "formation_energy_eV": {"reaction": "Ru(solid) + 2 HF(g) → RuF2* + H2(g)", "rev-vdW-DF2": 0.27, "r²SCAN+rVV10": 0.04, "optB88-vdW": 0.07, "RPBE": 0.59, "range": "0.55 eV, 227% of their mean size (0.23 eV without RPBE)", "signs": "agree"}, "in_rev-vdW-DF2": {"bonded": "Ru to 3 Ru; F to 1 Ru", "bonds_to_the_slab_Å": {"Ru1–Ru(s)": [2.33, 2.33, 2.6], "F3–Ru(s)": [2.15]}, "own_bonds_Å": {"Ru1–F2": 1.88, "Ru1–F3": 2.05}, "bader_charge_e": -0.47, "bader_charges_e": {"Ru1": 0.7, "F2": -0.56, "F3": -0.6}, "work_function_eV": {"clean": 5.3, "with_it": 6.03}, "d_band_centre_of_the_bonded_atoms_when_clean_eV": -1.46, "largest_move_of_a_slab_atom_Å": 0.15, "wavenumbers_cm-1": "66 76 89 143 158 196 234 408 603", "poses_and_their_eV_above_it_on_the_structures_mesh": [["Ru to 4 Ru; F to 1 Ru (×2)", -0.01], ["Ru to 3 Ru; F to 1 Ru", 0.0]], "structure_Å": "Ru1 0.00 0.00 1.78; F2 0.02 -0.63 3.55; F3 -0.01 2.00 2.23; Ru(s) -1.47 -0.55 0.05; Ru(s) 0.00 1.97 0.08; Ru(s) 1.47 -0.54 0.05"}, "run_times": ["a search for a fragment's poses with the learned potential PET-MAD (67 atoms): 358 s on 16 vCPUs (AMD EPYC).", "relaxations with a learned potential, and not DFT (67 atoms): 17 s on one shared H100.", "rev-vdW-DF2 relaxation of a slab, 4 runs (64 to 67 atoms): 29 to 202 s each on 16 vCPUs (AMD EPYC).", "rev-vdW-DF2 single point on a slab, with a search for lower electronic states, 4 runs (64 to 67 atoms): 16 to 360 s each on 16 vCPUs (AMD EPYC).", "r²SCAN+rVV10 single point on a slab, with a search for lower electronic states, 2 runs (64 to 67 atoms): 130 to 244 s each on 16 vCPUs (AMD EPYC).", "optB88-vdW single point on a slab, with a search for lower electronic states, 2 runs (64 to 67 atoms): 32 to 68 s each on 16 vCPUs (AMD EPYC).", "RPBE single point on a slab, with a search for lower electronic states, 2 runs (64 to 67 atoms): 24 to 61 s each on 16 vCPUs (AMD EPYC).", "rev-vdW-DF2 force constants of an adsorbate by finite differences in the DFT code (67 atoms): 277 s on 16 vCPUs (AMD EPYC)."]}